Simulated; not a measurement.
{"formula": "MnIn2Cr2S6", "space_group": "C2/m", "property": "lattice thermal conductivity", "of": {"temperature_K": 300}, "method": {"name": "the phonons' Boltzmann equation with three-phonon, four-phonon and isotope scattering but none by electrons or spins, and wave-like tunnelling between branches, on forces from r²SCAN", "program": "The DFT code, phono3py 4.13 and FourPhonon 1.3, with our own scripts for the force constants", "known_error": "In our test on six metals, against the lattice's part in published calculations that have the electrons' scattering, three came within 15% and three were about 2 to 4 times too high, and four carbides and nitrides that we checked for their high values were 4 to 9 times too high."}, "notes": ["The crystal is taken as perfectly ordered, and any mixing of its elements on one kind of site, as in a solid solution, would usually lower the conductivity, and greatly if their masses differ widely.", "The conductivity is a mean over directions, for the perfect lattice as it is at 0 K, whether or not that survives to this temperature.", "The force constants were fitted to the forces in 64 randomly displaced supercells, without the long-range forces of Born charges, which need a gap.", "In r²SCAN the crystal has no gap, or one of under 0.1 eV. Heat that electrons carry, which is most of a good metal's, is left out, and so is their scattering of phonons. In our test, InAs, InSb and black phosphorus, whose calculated gaps are under 0.1 eV, came within 13% of their measured conductivities. Cu, TiC and θ-TaN came within 15% of the lattice's part in published calculations that have that scattering, but W was 4 times as high. Al was about 2 to 3.5 times as high as published even without it. TiN, HfN, TaC and NbC, which were checked for their high values, were 4 to 9 times as high as published lattice parts.", "The strongest bonds set the cubic forces' share, which says little of a loosely held atom.", "The carriers' medians are weighted by the heat that each mode carries, and that of the free path needn't be the product of the other two. These medians follow whichever modes still carry the heat, so more scattering can raise them.", "Branches are counted from the lowest at each wavevector.", "The phonons' mesh has 810 wavevectors, and a listed mode's share of the heat is that of all its equivalent wavevectors together. The modes nearest Γ also stand for the longer waves that the mesh misses, so their shares, and those of the lowest frequencies, depend on the mesh.", "Tunnelling between branches is in the conductivity, and is left out of the shares of the heat and of the medians.", "An element's sites are numbered in the order in which the structure lists them.", "The heat capacity and the diffusivity too are the vibrations' alone.", "The supercells' electrons are smeared by 0.2 eV, which weakens any anomaly that comes from the Fermi surface.", "Wavevectors q are in the reciprocal axes of the conventional cell. After ≡ comes the shortest equivalent one.", "The remaining notes are on the crystal's structure and ground state.", "Without a U, r²SCAN can turn an insulating sulfide or selenide with moments into a metal, as r²SCAN did GaV₄S₈ in our tests, though most such metals had no gap in HSE06 either.", "r²SCAN can give a metal moments that are too large, or that the real one lacks, and can choose the wrong order."], "caution": "Some of these results are doubtful; see the notes after them.", "structure": {"cell": {"a": 6.303, "b": 10.902, "c": 6.582, "beta": 108.51}, "sites": [["Mn", "2a", 0, 0, 0], ["In", "4h", 0, 0.1669, 0.5], ["Cr", "4g", 0, 0.3343, 0], ["S", "4i", 0.2627, 0, 0.7805], ["S", "8j", 0.2384, 0.1754, 0.2192]], "relaxed_in": "r²SCAN", "starting_structure": "a calculated one from the Alexandria database"}, "values": {"conductivity_W_per_m_K": 2.2, "conductivity_by_axis_W_per_m_K": {"a": 2.4, "b": 2.1, "c": 2.0}, "principal_conductivities_W_per_m_K": [1.9, 2.1, 2.4], "isotopically_pure_conductivity_W_per_m_K": 2.2, "conductivity_in_100_nm_grains_W_per_m_K": 1.6, "conductivity_by_axis_within_one_100_nm_grain_W_per_m_K": {"a": 1.8, "b": 1.5, "c": 1.5}, "frequency_below_which_heat_is_carried_in_100_nm_grains_cm-1": {"50%": 56, "90%": 159}, "percent_of_heat_by_the_lowest_three_branches_in_100_nm_grains": 72, "lattice_thermal_diffusivity_mm2_per_s": 1.1, "isochoric_heat_capacity_MJ_per_m3_K": 1.97, "heat_carriers": {"median_free_path_nm": 23, "median_speed_km_per_s": 2.5, "median_lifetime_ps": 7.7, "percent_of_heat_capacity_that_carries_half_the_heat": 0.63}, "frequency_below_which_heat_is_carried_cm-1": {"50%": 45, "90%": 135}, "percent_of_heat_by_frequency_cm-1": {"0 to 25": 19, "25 to 50": 38, "50 to 75": 20, "75 to 100": 6, "100 to 125": 5, "125 to 150": 4, "150 to 175": 2, "175 to 200": 1, "200 to 225": 2, "over 225": 3}, "percent_of_heat_by_branch": {"1": 32, "2": 24, "3": 23, "4": 2, "5": 1, "6": 1, "7 to 33": 17}, "modes_that_carry_the_most_heat": [{"branch": 1, "at": "q = (0, 1/5, 0)", "equivalent_wavevectors": 2, "frequency_cm-1": 15, "speed_km_per_s": 2.4, "lifetime_ps": 190, "percent_of_heat": 5.2}, {"branch": 3, "at": "q = (0, 0, 1/9)", "equivalent_wavevectors": 2, "frequency_cm-1": 29, "speed_km_per_s": 4.9, "lifetime_ps": 31, "percent_of_heat": 3.2}, {"branch": 3, "at": "q = (1/9, 0, 0)", "equivalent_wavevectors": 2, "frequency_cm-1": 32, "speed_km_per_s": 5.0, "lifetime_ps": 26, "percent_of_heat": 3.0}, {"branch": 2, "at": "q = (1/9, 0, −1/9)", "equivalent_wavevectors": 2, "frequency_cm-1": 18, "speed_km_per_s": 2.5, "lifetime_ps": 98, "percent_of_heat": 2.7}, {"branch": 1, "at": "q = (1/9, 1/5, 0)", "equivalent_wavevectors": 4, "frequency_cm-1": 22, "speed_km_per_s": 2.4, "lifetime_ps": 50, "percent_of_heat": 2.4}, {"branch": 1, "at": "q = (0, 1/5, 1/9)", "equivalent_wavevectors": 4, "frequency_cm-1": 21, "speed_km_per_s": 2.5, "lifetime_ps": 45, "percent_of_heat": 2.2}, {"branch": 3, "at": "q = (0, 1/5, 0)", "equivalent_wavevectors": 2, "frequency_cm-1": 30, "speed_km_per_s": 4.8, "lifetime_ps": 20, "percent_of_heat": 2.2}, {"branch": 1, "at": "q = (1/9, 0, −1/9)", "equivalent_wavevectors": 2, "frequency_cm-1": 17, "speed_km_per_s": 2.5, "lifetime_ps": 68, "percent_of_heat": 1.9}], "heat_capacity_weighted_anharmonic_linewidth_percent_of_frequency": 2.9, "cubic_forces_at_classical_thermal_displacements_percent_of_harmonic": 22, "four_phonon_percent_of_heat_carrying_phonons_scattering": 7, "tunnelling_percent_of_conductivity": 11}, "ground_state": {"method": "r²SCAN", "program": "dft", "energy_above_hull_meV_per_atom": 120, "magnetic_order": "antiferromagnetic"}, "notes_on_the_results": {"notes": ["The direction of the lowest principal value lies 10° from the normal to a and b.", "The forces are those of the antiferromagnetic state that was calculated, at 0 K. Its spins then have less symmetry than the crystal, so the fit averages the force constants over their domains, and misses the harmonic forces by 3.5%. Heat that the spins carry is left out, and so is their scattering of phonons. That scattering would lower the lattice's part, above all where the spins are disordered.", "The conductivity would be 7% higher without four-phonon scattering, and unchanged in the relaxation-time approximation.", "Our own correction for the longest sound waves, which phono3py's mesh samples poorly, gives 14% of the conductivity.", "The grains' walls are taken to scatter every phonon. The conductivity in grains includes 0.24 W/(m K) of tunnelling, which was calculated again with the walls' scattering added to the modes' widths. The values by axis within one grain include tunnelling.", "Tunnelling isn't calculated again for the mean values without four-phonon scattering and with one isotope of each element, but is held at 0.24 W/(m K).", "By the fitted force constants, the lowest optical mode at Γ is 90 cm⁻¹, moving the atoms mostly along a, with 47% of its kinetic energy on In, 35% on Mn and 15% on S (12% on S1); and the lowest mode of the waves that double the cell, at the zone-boundary point q = (1, 0, 0) ≡ (0, 1, 0), is 54 cm⁻¹, moving the atoms mostly along a, with 76% of its kinetic energy on In and 15% on S (14% on S2). A mode can be low because its atoms are heavy, so these shares needn't show which atom is held most loosely.", "A separate calculation of its harmonic spectrum, by frozen waves, found no imaginary mode at its own wavevectors.", "The remaining notes are on the crystal's structure and ground state.", "In its magnetic order, a distortion strains the crystal by up to 0.2% and shifts atoms by up to 0.02 Å, which is averaged out in the structure that is given."]}, "run_times": {"this_property": ["Drawing of randomly displaced supercells: 2 s on 4 vCPUs (Intel Xeon).", "r²SCAN single point, 68 runs (spin-polarised): from 48 s (66 atoms, 18 k-points) to 4.6 min (88 atoms, 18 k-points) on 16 vCPUs, summing to 2.4 h.", "phono3py and FourPhonon, phonon Boltzmann transport with three-phonon scattering and randomly sampled four-phonon processes, after a fit of force constants to given forces (11 atoms, 810 three-phonon q-points): 5.8 min on 16 vCPUs (AMD EPYC).", "Together these used 40 vCPU-hours."]}}